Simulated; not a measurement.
{"formula": "Ti2Co3Si", "space_group": "P6_3/mmc", "property": "Bader charges", "method": {"name": "r²SCAN, with Bader's analysis of the density", "program": "our DFT code", "known_error": "In our tests on over 100 crystals, our DFT code's and VASP's mean charges of an element differed by 0.01 e in the median, and by about 0.3 e at most, in perchlorates, where our DFT code's match a calculation with all the electrons."}, "notes": ["A Bader charge is not an oxidation state: in a salt it's usually smaller, and in an alloy it also counts how the atoms share the space.", "Our own script averages the atoms' charges, and gives any maximum of the density on a bond between two like atoms of a non-metal or metalloid to those atoms.", "Electrons between the atoms, as in an electride, count as an atom's unless the density has a maximum there.", "The remaining notes are on the crystal's structure and ground state.", "r²SCAN puts the magnetic metals Cr, Fe and Co too low in energy beside many of their compounds, so one that has been made can seem unstable, most of all where that element is among its competing phases."], "caution": "The crystal's structure or ground state is in some doubt; see the notes after the results.", "values": {"mean_charges_e": {"Ti": 1.4, "Co": -0.86, "Si": -0.22}, "mean_basin_volumes_Å3": {"Ti": 9.7, "Co": 13.3, "Si": 12.9}}, "structure": {"cell": {"a": 4.785, "c": 7.295}, "sites": [["Ti", "4f", "1/3", "2/3", 0.061], ["Co", "6h", 0.8291, 0.6582, 0.25], ["Si", "2a", 0, 0, 0]], "relaxed_in": "r²SCAN", "starting_structure": "a calculated one from the Open Quantum Materials Database"}, "ground_state": {"method": "r²SCAN", "program": "our DFT code", "energy_above_hull_meV_per_atom": 94, "magnetic_order": "ferromagnetic", "kind_of_order_is_decided_in_this_method": false}, "notes_on_the_results": {"notes": ["The remaining notes are on the crystal's structure and ground state.", "The magnetic order is undecided, since the lowest states are too close to rank with confidence. DFT often gives a metal weak moments that the real one lacks, so this one's may not be real."]}, "run_times": {"this_property": ["Our DFT code, r²SCAN single point with Bader charges (12 atoms, 847 k-points, spin-polarised): 54 s on 16 vCPUs (AMD EPYC)."]}}